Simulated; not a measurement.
{"material": "β-In₀.₂₅Ga₁.₇₅O₃/β-Al₀.₇₅Ga₁.₂₅O₃ on β-Ga₂O₃(010)", "family": "junctions of β-Ga₂O₃'s alloys", "design": {"substrate": "beta-Ga2O3", "face": "010", "first": "beta-In0.25Ga1.75O3", "second": "beta-Al0.75Ga1.25O3"}, "junction": "β-In₀.₂₅Ga₁.₇₅O₃/β-Al₀.₇₅Ga₁.₂₅O₃ on β-Ga₂O₃(010)", "structure": "β-gallia", "substrate": "β-Ga₂O₃", "face": "(010)", "method": {"program": "dft", "version": "0.2.0 for most permittivities and relaxations of superlattices", "settings": "PAW at 520 eV. Each layer is relaxed in r²SCAN as a strained bulk crystal. Its band edges are those of a dielectric-dependent hybrid, which is PBE0 with its share of exact exchange set once to the inverse of the layer's electronic permittivity in r²SCAN. r²SCAN adds the shifts from a finer k-mesh and from spin–orbit coupling. The potentials at the atoms of an r²SCAN superlattice line up the two layers, whose middles are held while the interfaces relax, and the barriers are the mean of its two interfaces'."}, "check_against_measurements": {"summary": "The barrier for electrons was compared with 10 measured junctions of β-(Al,Ga)₂O₃ on β-Ga₂O₃ (Bhuiyan et al., 2020, 2021 and 2023; Wakabayashi et al., 2018), each a valence offset from photoemission plus measured gaps, with up to 52% Al, which was rounded to eighths. Its mean error was 0.07 eV in a value and 0.12 eV in a change between two junctions, but nine of the ten come from one laboratory and are uncertain by 0.15 to 0.2 eV, and four are on (100), which isn't offered here since its calculated value depends by up to 0.2 eV on where the alloy's cell is cut. The barrier for holes, on which the type of alignment rests, failed its check, and the face's effect, alloys with In or more Al, other substrates and the gaps are unchecked.", "properties": {"barrier for electrons": {"bar": "met", "least_change_taken_as_resolved": "0.2 eV"}}, "failed": {"barrier for holes": "an error in a change of 0.133 eV, against a bar of 0.06 and 0.125 for predicting no change"}}, "warnings": "An alloy is one small ordered cell, the interfaces are undoped, and the atoms don't vibrate. Whether a layer could be grown, or would relax its strain, separate or take another structure, is untested.", "definitions": "The barrier for electrons is the second layer's conduction edge less the first's, and that for holes is the first's valence edge less the second's. Of the four methods, the last is the result, and the only one that the check against measurements speaks of. The substrate only sets the lattice in the plane. Strain is positive under tension, against a lattice that in an alloy is interpolated linearly between calculated ones.", "barriers_from_the_first_layer_into_the_second_eV": {"r²SCAN": {"electrons": 0.928, "holes": -0.29}, "HSE06": {"electrons": 0.906, "holes": -0.254}, "dielectric-dependent hybrid": {"electrons": 1.01, "holes": -0.074}, "that hybrid with spin–orbit coupling": {"electrons": 1.009, "holes": -0.074}}, "calculated_alignment": "between straddling and staggered, as one barrier is under 0.1 eV", "layers": [{"material": "β-In₀.₂₅Ga₁.₇₅O₃", "is_an_ordered_model_of_an_alloy": true, "strains_along_the_cell_vectors_in_the_plane_percent": [-0.89, -1.46], "principal_strains_in_the_plane_percent": [-1.8, -0.75], "strain_along_the_growth_percent": 0.91, "mean_bonds_A": {"In–O": 2.131, "Ga–O": 2.003, "Ga–O in tetrahedra": 1.841}, "electronic_permittivity_r2scan": 3.8, "share_of_exact_exchange": 0.263, "orbitals_of_the_edges_r2scan": {"valence": {"O 2p": 0.984, "Ga 3d": 0.012}, "conduction": {"O 2s": 0.313, "O 2p": 0.016, "In 5s": 0.104, "Ga 4s": 0.558, "Ga 4p": 0.008}}, "gap_eV": {"r²SCAN": 2.866, "HSE06": 3.999, "dielectric-dependent hybrid": 4.845, "that hybrid with spin–orbit coupling": 4.846}, "structure_before_relaxing_A": {"symbols": ["O", "O", "O", "O", "O", "O", "O", "O", "O", "O", "O", "O", "In", "Ga", "Ga", "Ga", "Ga", "Ga", "Ga", "Ga"], "cell": [[5.809, 0.0, 0.0], [-2.925066, 11.899769, 0.0], [0.0, 0.0, 3.109887]], "positions": [[0.156354, 1.963462, 0.0], [2.764431, 2.05866, 0.0], [0.04208, 5.902285, 0.0], [2.841854, 5.997484, 0.0], [0.119503, 9.841109, 0.0], [2.72758, 9.936307, 0.0], [4.304387, 0.047599, 1.554943], [1.582036, 3.891225, 1.554943], [4.190113, 3.986423, 1.554943], [-1.306179, 7.913346, 1.554943], [1.301898, 8.008545, 1.554943], [-1.420453, 11.85217, 1.554943], [2.990452, 4.045922, 0.0], [-0.106518, 7.853848, 0.0], [1.356015, 1.903963, 1.554943], [1.527919, 9.995806, 1.554943], [4.354899, 1.070979, 0.0], [-1.470965, 10.82879, 0.0], [-0.008432, 4.878905, 1.554943], [2.892366, 7.020864, 1.554943]]}, "structure_after_relaxing_A": {"symbols": ["O", "O", "O", "O", "O", "O", "O", "O", "O", "O", "O", "O", "In", "Ga", "Ga", "Ga", "Ga", "Ga", "Ga", "Ga"], "cell": [[5.809, 0.0, 0.0], [-2.925066, 11.899769, 0.0], [0.0, 0.0, 3.114015]], "positions": [[0.124388, 1.845906, 0.0], [2.699925, 1.914198, 0.0], [0.081473, 5.960516, -0.0], [2.884806, 6.1848, -0.0], [0.124481, 9.860143, -0.0], [2.716073, 9.915965, 0.0], [4.298058, 0.012219, 1.557008], [1.491757, 3.828511, 1.557008], [4.354042, 3.953221, 1.557008], [-1.255547, 7.968567, 1.557008], [1.29488, 8.059449, 1.557008], [-1.4658, 11.780909, 1.557008], [2.986466, 4.070566, -0.0], [-0.081876, 7.893461, -0.0], [1.287049, 1.800405, 1.557008], [1.520232, 10.016515, 1.557008], [4.311477, 0.996902, 0.0], [-1.484358, 10.798468, 0.0], [0.034155, 4.96661, 1.557008], [2.917659, 7.170362, 1.557008]]}}, {"material": "β-Al₀.₇₅Ga₁.₂₅O₃", "is_an_ordered_model_of_an_alloy": true, "strains_along_the_cell_vectors_in_the_plane_percent": [1.24, 1.39], "principal_strains_in_the_plane_percent": [1.22, 1.45], "strain_along_the_growth_percent": -1.25, "mean_bonds_A": {"Al–O": 1.943, "Ga–O": 1.996, "Ga–O in tetrahedra": 1.851}, "electronic_permittivity_r2scan": 3.47, "share_of_exact_exchange": 0.288, "orbitals_of_the_edges_r2scan": {"valence": {"O 2p": 0.985, "Ga 4p": 0.005}, "conduction": {"O 2s": 0.302, "O 2p": 0.054, "Al 3s": 0.13, "Ga 4s": 0.495, "Ga 4p": 0.018}}, "gap_eV": {"r²SCAN": 3.505, "HSE06": 4.651, "dielectric-dependent hybrid": 5.781, "that hybrid with spin–orbit coupling": 5.781}, "structure_before_relaxing_A": {"symbols": ["O", "O", "O", "O", "O", "O", "O", "O", "O", "O", "O", "O", "Al", "Al", "Al", "Ga", "Ga", "Ga", "Ga", "Ga"], "cell": [[5.809, 0.0, 0.0], [-2.925066, 11.899769, 0.0], [0.0, 0.0, 2.967325]], "positions": [[0.156354, 1.963462, 0.0], [2.764431, 2.05866, 0.0], [0.04208, 5.902285, 0.0], [2.841854, 5.997484, 0.0], [0.119503, 9.841109, 0.0], [2.72758, 9.936307, 0.0], [4.304387, 0.047599, 1.483662], [1.582036, 3.891225, 1.483662], [4.190113, 3.986423, 1.483662], [-1.306179, 7.913346, 1.483662], [1.301898, 8.008545, 1.483662], [-1.420453, 11.85217, 1.483662], [2.990452, 4.045922, 0.0], [-0.106518, 7.853848, 0.0], [1.356015, 1.903963, 1.483662], [1.527919, 9.995806, 1.483662], [4.354899, 1.070979, 0.0], [-1.470965, 10.82879, 0.0], [-0.008432, 4.878905, 1.483662], [2.892366, 7.020864, 1.483662]]}, "structure_after_relaxing_A": {"symbols": ["O", "O", "O", "O", "O", "O", "O", "O", "O", "O", "O", "O", "Al", "Al", "Al", "Ga", "Ga", "Ga", "Ga", "Ga"], "cell": [[5.809, 0.0, 0.0], [-2.925066, 11.899769, 0.0], [0.0, 0.0, 2.95376]], "positions": [[0.21836, 1.962715, 0.0], [2.754704, 2.111545, -0.0], [0.033759, 5.935364, -0.0], [2.833933, 5.91884, 0.0], [0.085036, 9.783703, 0.0], [2.744145, 9.946777, -0.0], [4.305986, 0.058262, 1.47688], [1.589529, 3.864084, 1.47688], [4.138182, 4.002829, 1.47688], [-1.268801, 7.844284, 1.47688], [1.271935, 7.977441, 1.47688], [-1.406892, 11.941722, 1.47688], [2.953981, 4.054633, -0.0], [-0.094406, 7.811038, 0.0], [1.396392, 1.922382, 1.47688], [1.501408, 10.006443, 1.47688], [4.375224, 1.144055, -0.0], [-1.46109, 10.853336, -0.0], [-0.026263, 4.848927, 1.47688], [2.89422, 7.009311, 1.47688]]}}], "superlattice": {"thicknesses_A": {"β-Al₀.₇₅Ga₁.₂₅O₃": 10.3, "β-In₀.₂₅Ga₁.₇₅O₃": 10.9}, "atoms_held": [2, 5, 9, 12, 16, 19, 22, 25, 29, 32, 36, 39, 44, 47, 50, 53, 58, 61, 64, 67, 71, 74, 78, 81, 85, 88, 93, 96, 100, 103, 107, 110, 113, 116, 121, 124, 127, 130, 135, 138], "structure_before_relaxing_A": {"symbols": ["O", "O", "O", "O", "O", "O", "O", "O", "O", "O", "O", "O", "O", "O", "O", "O", "O", "O", "O", "O", "O", "O", "O", "O", "O", "O", "O", "O", "O", "O", "O", "O", "O", "O", "O", "O", "O", "O", "O", "O", "O", "O", "Al", "Al", "Al", "Al", "Al", "Al", "Al", "Al", "Al", "Al", "Ga", "Ga", "Ga", "Ga", "Ga", "Ga", "Ga", "Ga", "Ga", "Ga", "Ga", "Ga", "Ga", "Ga", "Ga", "Ga", "Ga", "Ga", "O", "O", "O", "O", "O", "O", "O", "O", "O", "O", "O", "O", "O", "O", "O", "O", "O", "O", "O", "O", "O", "O", "O", "O", "O", "O", "O", "O", "O", "O", "O", "O", "O", "O", "O", "O", "O", "O", "O", "O", "O", "O", "In", "In", "In", "Ga", "Ga", "Ga", "Ga", "Ga", "Ga", "Ga", "Ga", "Ga", "Ga", "Ga", "Ga", "Ga", "Ga", "Ga", "Ga", "Ga", "Ga", "Ga", "Ga", "Ga", "Ga", "Ga", "Ga", "Ga"], "cell": [[5.809, 0.0, 0.0], [-2.925066, 11.899769, 0.0], [0.0, 0.0, 21.237212]], "positions": [[0.21836, 1.962715, 0.0], [0.21836, 1.962715, 2.95376], [0.21836, 1.962715, 5.90752], [0.21836, 1.962715, 8.86128], [2.754704, 2.111545, 2.95376], [2.754704, 2.111545, 5.90752], [2.754704, 2.111545, 8.86128], [0.033759, 5.935364, 0.0], [0.033759, 5.935364, 2.95376], [0.033759, 5.935364, 5.90752], [0.033759, 5.935364, 8.86128], [2.833933, 5.91884, 2.95376], [2.833933, 5.91884, 5.90752], [2.833933, 5.91884, 8.86128], [0.085036, 9.783703, 0.0], [0.085036, 9.783703, 2.95376], [0.085036, 9.783703, 5.90752], [0.085036, 9.783703, 8.86128], [2.744145, 9.946777, 2.95376], [2.744145, 9.946777, 5.90752], [2.744145, 9.946777, 8.86128], [4.305986, 0.058262, 1.47688], [4.305986, 0.058262, 4.43064], [4.305986, 0.058262, 7.3844], [1.589529, 3.864084, 1.47688], [1.589529, 3.864084, 4.43064], [1.589529, 3.864084, 7.3844], [1.589529, 3.864084, 10.33816], [4.138182, 4.002829, 1.47688], [4.138182, 4.002829, 4.43064], [4.138182, 4.002829, 7.3844], [-1.268801, 7.844284, 1.47688], [-1.268801, 7.844284, 4.43064], [-1.268801, 7.844284, 7.3844], [-1.268801, 7.844284, 10.33816], [1.271935, 7.977441, 1.47688], [1.271935, 7.977441, 4.43064], [1.271935, 7.977441, 7.3844], [1.518174, 0.041953, 1.47688], [1.518174, 0.041953, 4.43064], [1.518174, 0.041953, 7.3844], [1.518174, 0.041953, 10.33816], [2.953981, 4.054633, 0.0], [2.953981, 4.054633, 2.95376], [2.953981, 4.054633, 5.90752], [2.953981, 4.054633, 8.86128], [-0.094406, 7.811038, 2.95376], [-0.094406, 7.811038, 5.90752], [-0.094406, 7.811038, 8.86128], [1.396392, 1.922382, 1.47688], [1.396392, 1.922382, 4.43064], [1.396392, 1.922382, 7.3844], [1.501408, 10.006443, 1.47688], [1.501408, 10.006443, 4.43064], [1.501408, 10.006443, 7.3844], [1.501408, 10.006443, 10.33816], [4.375224, 1.144055, 0.0], [4.375224, 1.144055, 2.95376], [4.375224, 1.144055, 5.90752], [4.375224, 1.144055, 8.86128], [-1.46109, 10.853336, 2.95376], [-1.46109, 10.853336, 5.90752], [-1.46109, 10.853336, 8.86128], [-0.026263, 4.848927, 1.47688], [-0.026263, 4.848927, 4.43064], [-0.026263, 4.848927, 7.3844], [2.89422, 7.009311, 1.47688], [2.89422, 7.009311, 4.43064], [2.89422, 7.009311, 7.3844], [2.89422, 7.009311, 10.33816], [0.124388, 1.845906, 11.895167], [0.124388, 1.845906, 15.009182], [0.124388, 1.845906, 18.123197], [2.699925, 1.914198, 11.895167], [2.699925, 1.914198, 15.009182], [2.699925, 1.914198, 18.123197], [2.699925, 1.914198, -0.0], [0.081473, 5.960516, 11.895167], [0.081473, 5.960516, 15.009182], [0.081473, 5.960516, 18.123197], [2.884806, 6.1848, 11.895167], [2.884806, 6.1848, 15.009182], [2.884806, 6.1848, 18.123197], [2.884806, 6.1848, -0.0], [0.124481, 9.860143, 11.895167], [0.124481, 9.860143, 15.009182], [0.124481, 9.860143, 18.123197], [2.716073, 9.915965, 11.895167], [2.716073, 9.915965, 15.009182], [2.716073, 9.915965, 18.123197], [2.716073, 9.915965, -0.0], [4.298058, 0.012219, 10.33816], [4.298058, 0.012219, 13.452175], [4.298058, 0.012219, 16.56619], [4.298058, 0.012219, 19.680205], [1.491757, 3.828511, 13.452175], [1.491757, 3.828511, 16.56619], [1.491757, 3.828511, 19.680205], [4.354042, 3.953221, 10.33816], [4.354042, 3.953221, 13.452175], [4.354042, 3.953221, 16.56619], [4.354042, 3.953221, 19.680205], [-1.255547, 7.968567, 13.452175], [-1.255547, 7.968567, 16.56619], [-1.255547, 7.968567, 19.680205], [1.29488, 8.059449, 10.33816], [1.29488, 8.059449, 13.452175], [1.29488, 8.059449, 16.56619], [1.29488, 8.059449, 19.680205], [-1.4658, 11.780909, 13.452175], [-1.4658, 11.780909, 16.56619], [-1.4658, 11.780909, 19.680205], [2.986466, 4.070566, 11.895167], [2.986466, 4.070566, 15.009182], [2.986466, 4.070566, 18.123197], [-0.081876, 7.893461, 11.895167], [-0.081876, 7.893461, 15.009182], [-0.081876, 7.893461, 18.123197], [-0.081876, 7.893461, -0.0], [1.287049, 1.800405, 10.33816], [1.287049, 1.800405, 13.452175], [1.287049, 1.800405, 16.56619], [1.287049, 1.800405, 19.680205], [1.520232, 10.016515, 13.452175], [1.520232, 10.016515, 16.56619], [1.520232, 10.016515, 19.680205], [4.311477, 0.996902, 11.895167], [4.311477, 0.996902, 15.009182], [4.311477, 0.996902, 18.123197], [-1.484358, 10.798468, 11.895167], [-1.484358, 10.798468, 15.009182], [-1.484358, 10.798468, 18.123197], [-1.484358, 10.798468, -0.0], [0.034155, 4.96661, 10.33816], [0.034155, 4.96661, 13.452175], [0.034155, 4.96661, 16.56619], [0.034155, 4.96661, 19.680205], [2.917659, 7.170362, 13.452175], [2.917659, 7.170362, 16.56619], [2.917659, 7.170362, 19.680205]]}, "structure_after_relaxing_A": {"symbols": ["O", "O", "O", "O", "O", "O", "O", "O", "O", "O", "O", "O", "O", "O", "O", "O", "O", "O", "O", "O", "O", "O", "O", "O", "O", "O", "O", "O", "O", "O", "O", "O", "O", "O", "O", "O", "O", "O", "O", "O", "O", "O", "Al", "Al", "Al", "Al", "Al", "Al", "Al", "Al", "Al", "Al", "Ga", "Ga", "Ga", "Ga", "Ga", "Ga", "Ga", "Ga", "Ga", "Ga", "Ga", "Ga", "Ga", "Ga", "Ga", "Ga", "Ga", "Ga", "O", "O", "O", "O", "O", "O", "O", "O", "O", "O", "O", "O", "O", "O", "O", "O", "O", "O", "O", "O", "O", "O", "O", "O", "O", "O", "O", "O", "O", "O", "O", "O", "O", "O", "O", "O", "O", "O", "O", "O", "O", "O", "In", "In", "In", "Ga", "Ga", "Ga", "Ga", "Ga", "Ga", "Ga", "Ga", "Ga", "Ga", "Ga", "Ga", "Ga", "Ga", "Ga", "Ga", "Ga", "Ga", "Ga", "Ga", "Ga", "Ga", "Ga", "Ga", "Ga"], "cell": [[5.809, 0.0, 0.0], [-2.925066, 11.899769, 0.0], [0.0, 0.0, 21.237212]], "positions": [[0.190705, 1.909522, 0.013499], [0.222632, 1.949384, 2.944429], [0.21836, 1.962715, 5.90752], [0.187417, 1.916335, 8.812868], [2.756882, 2.105554, 2.947152], [2.754704, 2.111545, 5.90752], [2.763684, 2.098431, 8.816704], [0.05332, 5.928073, -0.029571], [0.03282, 5.933761, 2.944788], [0.033759, 5.935364, 5.90752], [0.054468, 5.982099, 8.854971], [2.822799, 5.916978, 2.947995], [2.833933, 5.91884, 5.90752], [2.843362, 5.93928, 8.897805], [0.106953, 9.837676, -0.039588], [0.086379, 9.785467, 2.94914], [0.085036, 9.783703, 5.90752], [0.091913, 9.787875, 8.861777], [2.741042, 9.965427, 2.945262], [2.744145, 9.946777, 5.90752], [2.728989, 9.93393, 8.883419], [4.302802, 0.047109, 1.452726], [4.305986, 0.058262, 4.43064], [4.29888, 0.044843, 7.380148], [1.586233, 3.86216, 1.464978], [1.589529, 3.864084, 4.43064], [1.589739, 3.870359, 7.376571], [1.555643, 3.870845, 10.239515], [4.127803, 4.028292, 1.49105], [4.138182, 4.002829, 4.43064], [4.140892, 4.02538, 7.352961], [-1.30321, 7.860942, 1.514302], [-1.268801, 7.844284, 4.43064], [-1.271241, 7.853324, 7.380827], [-1.267229, 7.900356, 10.314586], [1.291094, 7.993314, 1.505049], [1.271935, 7.977441, 4.43064], [1.276137, 7.980679, 7.378097], [1.517983, 0.021395, 1.44422], [1.518174, 0.041953, 4.43064], [1.516763, 0.020258, 7.399272], [1.486909, -0.06828, 10.398378], [2.956659, 4.046927, 0.022025], [2.952759, 4.052498, 2.96131], [2.953981, 4.054633, 5.90752], [2.958046, 4.05141, 8.805143], [-0.091493, 7.816377, 2.962343], [-0.094406, 7.811038, 5.90752], [-0.081576, 7.844743, 8.847447], [1.399149, 1.90278, 1.464058], [1.396392, 1.922382, 4.43064], [1.398649, 1.902085, 7.377941], [1.513869, 10.008825, 1.452779], [1.501408, 10.006443, 4.43064], [1.502504, 10.006747, 7.388148], [1.506029, 10.006585, 10.386957], [4.348681, 1.105362, -0.050005], [4.377727, 1.128913, 2.936891], [4.375224, 1.144055, 5.90752], [4.349322, 1.107925, 8.875262], [-1.456143, 10.855525, 2.942648], [-1.46109, 10.853336, 5.90752], [-1.469615, 10.817206, 8.873188], [-0.028401, 4.849198, 1.462073], [-0.026263, 4.848927, 4.43064], [-0.022818, 4.863026, 7.392481], [2.882434, 6.988721, 1.455327], [2.89422, 7.009311, 4.43064], [2.896705, 7.006231, 7.392689], [2.899955, 7.086445, 10.350217], [0.122921, 1.910781, 11.902745], [0.124388, 1.845906, 15.009182], [0.122247, 1.903084, 18.133728], [2.711367, 1.93911, 11.910348], [2.699925, 1.914198, 15.009182], [2.709002, 1.929095, 18.120172], [2.764625, 2.098793, 0.012785], [0.044101, 5.907289, 11.888992], [0.081473, 5.960516, 15.009182], [0.039875, 5.904725, 18.153778], [2.866709, 6.171811, 11.936822], [2.884806, 6.1848, 15.009182], [2.85809, 6.153161, 18.090161], [2.843483, 5.945707, -0.072674], [0.115254, 9.838574, 11.893918], [0.124481, 9.860143, 15.009182], [0.11848, 9.845556, 18.137534], [2.717574, 9.914064, 11.917871], [2.716073, 9.915965, 15.009182], [2.713942, 9.937534, 18.116371], [2.733831, 9.936115, -0.058227], [4.303053, 0.036044, 10.373981], [4.299278, 0.008836, 13.456773], [4.298058, 0.012219, 16.56619], [4.304714, 0.0428, 19.677181], [1.505888, 3.83312, 13.441087], [1.491757, 3.828511, 16.56619], [1.55482, 3.860617, 19.801332], [4.24541, 3.975674, 10.160923], [4.348835, 3.939743, 13.437582], [4.354042, 3.953221, 16.56619], [4.227195, 3.974636, 19.879333], [-1.255795, 7.967142, 13.44912], [-1.255547, 7.968567, 16.56619], [-1.300166, 7.913414, 19.673925], [1.280467, 8.014466, 10.322679], [1.284945, 8.052843, 13.451641], [1.29488, 8.059449, 16.56619], [1.295545, 8.026954, 19.673476], [-1.465002, 11.796237, 13.462842], [-1.4658, 11.780909, 16.56619], [-1.440683, 11.835331, 19.650894], [3.008189, 4.08248, 11.850541], [2.986466, 4.070566, 15.009182], [3.005921, 4.063388, 18.168169], [-0.102498, 7.852783, 11.880288], [-0.081876, 7.893461, 15.009182], [-0.094653, 7.859587, 18.13972], [-0.113701, 7.846197, -0.022501], [1.328749, 1.857563, 10.369], [1.296632, 1.822699, 13.460251], [1.287049, 1.800405, 16.56619], [1.323109, 1.85847, 19.681567], [1.513917, 10.006415, 13.459365], [1.520232, 10.016515, 16.56619], [1.517519, 10.012828, 19.659794], [4.326821, 1.018257, 11.922062], [4.311477, 0.996902, 15.009182], [4.326529, 1.00707, 18.115463], [-1.483316, 10.801548, 11.920581], [-1.484358, 10.798468, 15.009182], [-1.478586, 10.804057, 18.123139], [-1.47478, 10.840817, -0.045785], [0.002716, 4.904556, 10.330398], [0.035057, 4.948503, 13.462401], [0.034155, 4.96661, 16.56619], [-0.004516, 4.884131, 19.709399], [2.913488, 7.176941, 13.4672], [2.917659, 7.170362, 16.56619], [2.887408, 7.061344, 19.683947]]}}, "run_times": ["r²SCAN relaxation of a strained layer in the DFT code, 2 runs (20 atoms): 41 to 55 s each on 16 vCPUs (AMD EPYC).", "r²SCAN bands and permittivity of a strained layer in the DFT code, 2 runs (20 atoms): 255 to 321 s each on 16 vCPUs (AMD EPYC).", "r²SCAN, HSE06, dielectric-dependent hybrid and spin–orbit levels of a strained layer in the DFT code, 2 runs (20 atoms): 89 to 111 s each on 16 vCPUs (AMD EPYC, Intel Xeon).", "r²SCAN relaxation of the superlattice (140 atoms): 169 s on 16 vCPUs (Intel Xeon)."]}